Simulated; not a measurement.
{"series": "A film of wurtzite Al₀.₆₇Sc₀.₃₃N (0001), 8 cation planes thick, at the polar bulk's lattice, on W(110) and under a second electrode", "what_changes": "the top electrode", "about": "These values are gathered from the members' own records, and the series may have further members that aren't given here. A pair of members is compared in the methods that have both. The methods disagree on it if two put it in opposite orders, each by more than any stated margin, and it's otherwise too close to tell if one is within that margin. Signs are counted likewise. A percentage is null where the mean size is within the margin. Agreement between methods doesn't show that they're right.", "quantities": [{"quantity": "the electron barrier at the top electrode, with the polarisation pointing towards it, with HSE06's band edges, in eV", "methods_and_checks": ["Each is a shorted, periodic stack at 0 K, relaxed in r²SCAN+rVV10 in VASP from one domain, with interfaces that the learned potential PET-MAD proposed. The other methods are single points on that structure. The electrodes are strained onto the film, by amounts and in cells that can differ between members. An alloy is one ordered arrangement. A stack with an electrode of pure Fe, Co or Ni has collinear spin, and any other has no spin, even if it's magnetic. A barrier is the distance from the Fermi level to the film's band edge, extrapolated to its outermost cations along the straight line of the electrostatic potential at its middle's atoms, whose slope is the field. In a polar (001) fluorite that line is fitted with a tail from each face, which falls to 31% a plane, so its field is the one that the middle would have without the faces' distortions. The values with HSE06's edges are r²SCAN+rVV10's, moved by HSE06's shift of the edge in the film's bulk, so for one bulk their changes are r²SCAN+rVV10's own. These ideal interfaces miss our marks against measured ones, which are rough, oxidised and full of defects. Our 52 barriers with HSE06's edges are a mean of 0.6 eV (28%) off, counting three that we couldn't calculate as wholly wrong, and their changes between electrodes 0.47 eV (94%), with 71% of signs right. In GaN the Fermi level always came out too near the valence band, by up to 1.2 eV. In our own tests, HSE06 in the whole stack differed from its edges alone by a mean of 0.15 eV, and by up to 0.7 (25%). An electrode twice as thick moved two stacks' barriers by up to 0.07 eV (3%), and Quantum ESPRESSO matched VASP's PBEsol barriers to a mean of 0.01 eV (under 1%). Faces of nearly the same energy can have very different barriers, and the search can miss a lower one. Between HfO₂, Hf₀.₅Zr₀.₅O₂ and ZrO₂ on one electrode, beyond the usual shift between those films, 30% of the barriers differed by over 0.25 eV (14% of their mean), and the worst by 2.5 eV, which can reverse the change on switching. So such a difference may come from the face that was found, and not from the film or electrode."], "members": [{"member": "Al(111)", "note": "Its cell has 83 Å², with an electrode strained by up to 5%. It has doubts on a distorted electrode and the k-mesh.", "HSE06's edges on r²SCAN+rVV10's line-up": 1.47}, {"member": "W(110)", "note": "Its cell has 83 Å², with an electrode strained by up to 5%.", "HSE06's edges on r²SCAN+rVV10's line-up": 1.84}]}, {"quantity": "the electron barrier at the top electrode, with the polarisation pointing towards it, in eV", "methods_and_checks": ["Each is a shorted, periodic stack at 0 K, relaxed in r²SCAN+rVV10 in VASP from one domain, with interfaces that the learned potential PET-MAD proposed. The other methods are single points on that structure. The electrodes are strained onto the film, by amounts and in cells that can differ between members. An alloy is one ordered arrangement. A stack with an electrode of pure Fe, Co or Ni has collinear spin, and any other has no spin, even if it's magnetic. A barrier is the distance from the Fermi level to the film's band edge, extrapolated to its outermost cations along the straight line of the electrostatic potential at its middle's atoms, whose slope is the field. In a polar (001) fluorite that line is fitted with a tail from each face, which falls to 31% a plane, so its field is the one that the middle would have without the faces' distortions. These ideal interfaces miss our marks against measured ones, which are rough, oxidised and full of defects. Our 52 barriers with HSE06's edges are a mean of 0.6 eV (28%) off, counting three that we couldn't calculate as wholly wrong, and their changes between electrodes 0.47 eV (94%), with 71% of signs right. In GaN the Fermi level always came out too near the valence band, by up to 1.2 eV. In our own tests, HSE06 in the whole stack differed from its edges alone by a mean of 0.15 eV, and by up to 0.7 (25%). An electrode twice as thick moved two stacks' barriers by up to 0.07 eV (3%), and Quantum ESPRESSO matched VASP's PBEsol barriers to a mean of 0.01 eV (under 1%). Faces of nearly the same energy can have very different barriers, and the search can miss a lower one. Between HfO₂, Hf₀.₅Zr₀.₅O₂ and ZrO₂ on one electrode, beyond the usual shift between those films, 30% of the barriers differed by over 0.25 eV (14% of their mean), and the worst by 2.5 eV, which can reverse the change on switching. So such a difference may come from the face that was found, and not from the film or electrode."], "members": [{"member": "Al(111)", "note": "Its cell has 83 Å², with an electrode strained by up to 5%. It has doubts on a distorted electrode and the k-mesh.", "r²SCAN+rVV10": 1.13, "PBEsol": 0.85, "LDA": 0.78, "RPBE": 0.98, "TASK": 1.52}, {"member": "W(110)", "note": "Its cell has 83 Å², with an electrode strained by up to 5%.", "r²SCAN+rVV10": 1.5, "PBEsol": 1.23, "LDA": 1.18, "RPBE": 1.34, "TASK": 1.87}], "agreement": {"margin": 0.05, "all methods": {"on_each_member's_sign": {"agree": 2, "disagree": 0}, "on_each_pair's_order": {"agree": 1, "disagree": 0}}, "PBEsol against r²SCAN+rVV10": {"on_each_member's_sign": {"agree": 2, "disagree": 0}, "on_each_pair's_order": {"agree": 1, "disagree": 0}, "mean_difference": -0.275, "mean_absolute_difference_as_percent_of_the_mean_size": 20.9, "mean_absolute_difference_in_changes_between_members_as_percent_of_their_mean_size": 2.7}, "LDA against r²SCAN+rVV10": {"on_each_member's_sign": {"agree": 2, "disagree": 0}, "on_each_pair's_order": {"agree": 1, "disagree": 0}, "mean_difference": -0.335, "mean_absolute_difference_as_percent_of_the_mean_size": 25.5, "mean_absolute_difference_in_changes_between_members_as_percent_of_their_mean_size": 8.1}, "RPBE against r²SCAN+rVV10": {"on_each_member's_sign": {"agree": 2, "disagree": 0}, "on_each_pair's_order": {"agree": 1, "disagree": 0}, "mean_difference": -0.155, "mean_absolute_difference_as_percent_of_the_mean_size": 11.8, "mean_absolute_difference_in_changes_between_members_as_percent_of_their_mean_size": 2.7}, "TASK against r²SCAN+rVV10": {"on_each_member's_sign": {"agree": 2, "disagree": 0}, "on_each_pair's_order": {"agree": 1, "disagree": 0}, "mean_difference": 0.38, "mean_absolute_difference_as_percent_of_the_mean_size": 28.9, "mean_absolute_difference_in_changes_between_members_as_percent_of_their_mean_size": 5.4}}}, {"quantity": "the electron barrier at the top electrode, with the polarisation pointing away from it, with HSE06's band edges, in eV", "methods_and_checks": ["Each is a shorted, periodic stack at 0 K, relaxed in r²SCAN+rVV10 in VASP from one domain, with interfaces that the learned potential PET-MAD proposed. The other methods are single points on that structure. The electrodes are strained onto the film, by amounts and in cells that can differ between members. An alloy is one ordered arrangement. A stack with an electrode of pure Fe, Co or Ni has collinear spin, and any other has no spin, even if it's magnetic. A barrier is the distance from the Fermi level to the film's band edge, extrapolated to its outermost cations along the straight line of the electrostatic potential at its middle's atoms, whose slope is the field. In a polar (001) fluorite that line is fitted with a tail from each face, which falls to 31% a plane, so its field is the one that the middle would have without the faces' distortions. The values with HSE06's edges are r²SCAN+rVV10's, moved by HSE06's shift of the edge in the film's bulk, so for one bulk their changes are r²SCAN+rVV10's own. These ideal interfaces miss our marks against measured ones, which are rough, oxidised and full of defects. Our 52 barriers with HSE06's edges are a mean of 0.6 eV (28%) off, counting three that we couldn't calculate as wholly wrong, and their changes between electrodes 0.47 eV (94%), with 71% of signs right. In GaN the Fermi level always came out too near the valence band, by up to 1.2 eV. In our own tests, HSE06 in the whole stack differed from its edges alone by a mean of 0.15 eV, and by up to 0.7 (25%). An electrode twice as thick moved two stacks' barriers by up to 0.07 eV (3%), and Quantum ESPRESSO matched VASP's PBEsol barriers to a mean of 0.01 eV (under 1%). Faces of nearly the same energy can have very different barriers, and the search can miss a lower one. Between HfO₂, Hf₀.₅Zr₀.₅O₂ and ZrO₂ on one electrode, beyond the usual shift between those films, 30% of the barriers differed by over 0.25 eV (14% of their mean), and the worst by 2.5 eV, which can reverse the change on switching. So such a difference may come from the face that was found, and not from the film or electrode."], "members": [{"member": "Al(111)", "note": "Its cell has 83 Å², with an electrode strained by up to 5%. It has doubts on a distorted electrode and the k-mesh.", "HSE06's edges on r²SCAN+rVV10's line-up": 1.34}, {"member": "W(110)", "note": "Its cell has 83 Å², with an electrode strained by up to 5%.", "HSE06's edges on r²SCAN+rVV10's line-up": 1.32}]}, {"quantity": "the electron barrier at the top electrode, with the polarisation pointing away from it, in eV", "methods_and_checks": ["Each is a shorted, periodic stack at 0 K, relaxed in r²SCAN+rVV10 in VASP from one domain, with interfaces that the learned potential PET-MAD proposed. The other methods are single points on that structure. The electrodes are strained onto the film, by amounts and in cells that can differ between members. An alloy is one ordered arrangement. A stack with an electrode of pure Fe, Co or Ni has collinear spin, and any other has no spin, even if it's magnetic. A barrier is the distance from the Fermi level to the film's band edge, extrapolated to its outermost cations along the straight line of the electrostatic potential at its middle's atoms, whose slope is the field. In a polar (001) fluorite that line is fitted with a tail from each face, which falls to 31% a plane, so its field is the one that the middle would have without the faces' distortions. These ideal interfaces miss our marks against measured ones, which are rough, oxidised and full of defects. Our 52 barriers with HSE06's edges are a mean of 0.6 eV (28%) off, counting three that we couldn't calculate as wholly wrong, and their changes between electrodes 0.47 eV (94%), with 71% of signs right. In GaN the Fermi level always came out too near the valence band, by up to 1.2 eV. In our own tests, HSE06 in the whole stack differed from its edges alone by a mean of 0.15 eV, and by up to 0.7 (25%). An electrode twice as thick moved two stacks' barriers by up to 0.07 eV (3%), and Quantum ESPRESSO matched VASP's PBEsol barriers to a mean of 0.01 eV (under 1%). Faces of nearly the same energy can have very different barriers, and the search can miss a lower one. Between HfO₂, Hf₀.₅Zr₀.₅O₂ and ZrO₂ on one electrode, beyond the usual shift between those films, 30% of the barriers differed by over 0.25 eV (14% of their mean), and the worst by 2.5 eV, which can reverse the change on switching. So such a difference may come from the face that was found, and not from the film or electrode."], "members": [{"member": "Al(111)", "note": "Its cell has 83 Å², with an electrode strained by up to 5%. It has doubts on a distorted electrode and the k-mesh.", "r²SCAN+rVV10": 1.0, "PBEsol": 0.77, "LDA": 0.72, "RPBE": 0.88, "TASK": 1.32}, {"member": "W(110)", "note": "Its cell has 83 Å², with an electrode strained by up to 5%.", "r²SCAN+rVV10": 0.98, "PBEsol": 0.76, "LDA": 0.73, "RPBE": 0.85, "TASK": 1.32}], "agreement": {"margin": 0.05, "all methods": {"on_each_member's_sign": {"agree": 2, "disagree": 0}, "on_each_pair's_order": {"agree": 0, "disagree": 0, "too_close_to_tell": 1}}, "PBEsol against r²SCAN+rVV10": {"on_each_member's_sign": {"agree": 2, "disagree": 0}, "on_each_pair's_order": {"agree": 0, "disagree": 0, "too_close_to_tell": 1}, "mean_difference": -0.225, "mean_absolute_difference_as_percent_of_the_mean_size": 22.7, "mean_absolute_difference_in_changes_between_members_as_percent_of_their_mean_size": null}, "LDA against r²SCAN+rVV10": {"on_each_member's_sign": {"agree": 2, "disagree": 0}, "on_each_pair's_order": {"agree": 0, "disagree": 0, "too_close_to_tell": 1}, "mean_difference": -0.265, "mean_absolute_difference_as_percent_of_the_mean_size": 26.8, "mean_absolute_difference_in_changes_between_members_as_percent_of_their_mean_size": null}, "RPBE against r²SCAN+rVV10": {"on_each_member's_sign": {"agree": 2, "disagree": 0}, "on_each_pair's_order": {"agree": 0, "disagree": 0, "too_close_to_tell": 1}, "mean_difference": -0.125, "mean_absolute_difference_as_percent_of_the_mean_size": 12.6, "mean_absolute_difference_in_changes_between_members_as_percent_of_their_mean_size": null}, "TASK against r²SCAN+rVV10": {"on_each_member's_sign": {"agree": 2, "disagree": 0}, "on_each_pair's_order": {"agree": 0, "disagree": 0, "too_close_to_tell": 1}, "mean_difference": 0.33, "mean_absolute_difference_as_percent_of_the_mean_size": 33.3, "mean_absolute_difference_in_changes_between_members_as_percent_of_their_mean_size": null}}}, {"quantity": "the upward polarisation in the film's middle, as a share of the bulk's at the same strain, after relaxing from the upward state", "methods_and_checks": ["Each is a shorted, periodic stack at 0 K, relaxed in r²SCAN+rVV10 in VASP from one domain, with interfaces that the learned potential PET-MAD proposed. The other methods are single points on that structure. The electrodes are strained onto the film, by amounts and in cells that can differ between members. An alloy is one ordered arrangement. A stack with an electrode of pure Fe, Co or Ni has collinear spin, and any other has no spin, even if it's magnetic. The barriers' changes on switching also miss our mark. Eight are a mean of 0.7 eV (130%) from measured ones, which is worse than guessing no change. SrRuO₃'s screening length on BaTiO₃ is 2.1 and 3.4 times two measured ones. An electrode twice as thick moved two stacks' changes by 0.05 eV (14 and 10%). Faces of nearly the same energy can have very different barriers, and the search can miss a lower one. Between HfO₂, Hf₀.₅Zr₀.₅O₂ and ZrO₂ on one electrode, beyond the usual shift between those films, 30% of the barriers differed by over 0.25 eV (14% of their mean), and the worst by 2.5 eV, which can reverse the change on switching. So such a difference may come from the face that was found, and not from the film or electrode."], "members": [{"member": "Al(111)", "note": "Its cell has 83 Å², with an electrode strained by up to 5%. It has doubts on a distorted electrode and the k-mesh.", "r²SCAN+rVV10": 1.01}, {"member": "W(110)", "note": "Its cell has 83 Å², with an electrode strained by up to 5%.", "r²SCAN+rVV10": 1.03}]}, {"quantity": "the top electrode's electron barrier with the polarisation pointing away from it, less that with it pointing towards it, in eV", "methods_and_checks": ["Each is a shorted, periodic stack at 0 K, relaxed in r²SCAN+rVV10 in VASP from one domain, with interfaces that the learned potential PET-MAD proposed. The other methods are single points on that structure. The electrodes are strained onto the film, by amounts and in cells that can differ between members. An alloy is one ordered arrangement. A stack with an electrode of pure Fe, Co or Ni has collinear spin, and any other has no spin, even if it's magnetic. A barrier is the distance from the Fermi level to the film's band edge, extrapolated to its outermost cations along the straight line of the electrostatic potential at its middle's atoms, whose slope is the field. In a polar (001) fluorite that line is fitted with a tail from each face, which falls to 31% a plane, so its field is the one that the middle would have without the faces' distortions. A cubic electrode on a perovskite starts from one registry in both polarities, and otherwise each polarity has its own lowest interfaces. A change in their bonding can outweigh the imperfect screening, and reverse the sign. The barriers' changes on switching also miss our mark. Eight are a mean of 0.7 eV (130%) from measured ones, which is worse than guessing no change. SrRuO₃'s screening length on BaTiO₃ is 2.1 and 3.4 times two measured ones. An electrode twice as thick moved two stacks' changes by 0.05 eV (14 and 10%). Faces of nearly the same energy can have very different barriers, and the search can miss a lower one. Between HfO₂, Hf₀.₅Zr₀.₅O₂ and ZrO₂ on one electrode, beyond the usual shift between those films, 30% of the barriers differed by over 0.25 eV (14% of their mean), and the worst by 2.5 eV, which can reverse the change on switching. So such a difference may come from the face that was found, and not from the film or electrode."], "members": [{"member": "Al(111)", "note": "Its cell has 83 Å², with an electrode strained by up to 5%. It has doubts on a distorted electrode and the k-mesh.", "r²SCAN+rVV10": -0.13, "PBEsol": -0.08, "LDA": -0.07, "RPBE": -0.09, "TASK": -0.2}, {"member": "W(110)", "note": "Its cell has 83 Å², with an electrode strained by up to 5%.", "r²SCAN+rVV10": -0.51, "PBEsol": -0.47, "LDA": -0.45, "RPBE": -0.49, "TASK": -0.55}], "agreement": {"margin": 0.05, "all methods": {"on_each_member's_sign": {"agree": 2, "disagree": 0}, "on_each_pair's_order": {"agree": 1, "disagree": 0}}, "PBEsol against r²SCAN+rVV10": {"on_each_member's_sign": {"agree": 2, "disagree": 0}, "on_each_pair's_order": {"agree": 1, "disagree": 0}, "mean_difference": 0.045, "mean_absolute_difference_as_percent_of_the_mean_size": 14.1, "mean_absolute_difference_in_changes_between_members_as_percent_of_their_mean_size": 2.6}, "LDA against r²SCAN+rVV10": {"on_each_member's_sign": {"agree": 2, "disagree": 0}, "on_each_pair's_order": {"agree": 1, "disagree": 0}, "mean_difference": 0.06, "mean_absolute_difference_as_percent_of_the_mean_size": 18.8, "mean_absolute_difference_in_changes_between_members_as_percent_of_their_mean_size": 0.0}, "RPBE against r²SCAN+rVV10": {"on_each_member's_sign": {"agree": 2, "disagree": 0}, "on_each_pair's_order": {"agree": 1, "disagree": 0}, "mean_difference": 0.03, "mean_absolute_difference_as_percent_of_the_mean_size": 9.4, "mean_absolute_difference_in_changes_between_members_as_percent_of_their_mean_size": 5.3}, "TASK against r²SCAN+rVV10": {"on_each_member's_sign": {"agree": 2, "disagree": 0}, "on_each_pair's_order": {"agree": 1, "disagree": 0}, "mean_difference": -0.055, "mean_absolute_difference_as_percent_of_the_mean_size": 17.2, "mean_absolute_difference_in_changes_between_members_as_percent_of_their_mean_size": 7.9}}}, {"quantity": "the top electrode's effective screening length, in Å", "methods_and_checks": ["Each is a shorted, periodic stack at 0 K, relaxed in r²SCAN+rVV10 in VASP from one domain, with interfaces that the learned potential PET-MAD proposed. The other methods are single points on that structure. The electrodes are strained onto the film, by amounts and in cells that can differ between members. An alloy is one ordered arrangement. A stack with an electrode of pure Fe, Co or Ni has collinear spin, and any other has no spin, even if it's magnetic. A barrier is the distance from the Fermi level to the film's band edge, extrapolated to its outermost cations along the straight line of the electrostatic potential at its middle's atoms, whose slope is the field. In a polar (001) fluorite that line is fitted with a tail from each face, which falls to 31% a plane, so its field is the one that the middle would have without the faces' distortions. The effective screening length is ε₀ times the barrier's change on switching, over the displacement field's. A cubic electrode on a perovskite starts from one registry in both polarities, and otherwise each polarity has its own lowest interfaces. A change in their bonding can outweigh the imperfect screening, and reverse the sign. The barriers' changes on switching also miss our mark. Eight are a mean of 0.7 eV (130%) from measured ones, which is worse than guessing no change. SrRuO₃'s screening length on BaTiO₃ is 2.1 and 3.4 times two measured ones. An electrode twice as thick moved two stacks' changes by 0.05 eV (14 and 10%). Faces of nearly the same energy can have very different barriers, and the search can miss a lower one. Between HfO₂, Hf₀.₅Zr₀.₅O₂ and ZrO₂ on one electrode, beyond the usual shift between those films, 30% of the barriers differed by over 0.25 eV (14% of their mean), and the worst by 2.5 eV, which can reverse the change on switching. So such a difference may come from the face that was found, and not from the film or electrode."], "members": [{"member": "Al(111)", "note": "Its cell has 83 Å², with an electrode strained by up to 5%. It has doubts on a distorted electrode and the k-mesh.", "r²SCAN+rVV10": -0.005}, {"member": "W(110)", "note": "Its cell has 83 Å², with an electrode strained by up to 5%.", "r²SCAN+rVV10": -0.021}]}]}